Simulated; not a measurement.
{"formula": "Fe2Pd3Pt2", "space_group": "Cmmm", "property": "plasma frequency and Fermi velocity", "method": {"name": "r²SCAN", "program": "The DFT code and BoltzTraP2 26.3.1", "known_error": "In our tests on 28 metals, its plasma frequencies missed the measured ones by 13% in the median and were mostly too high, most of all in the magnets Fe and FeSn, at 1.7 and 2.6 times the measured."}, "notes": ["BoltzTraP2 interpolated the bands from 560 irreducible k-points. The sums over the Fermi surface are at 300 K, without spin–orbit coupling. The plasma frequency is Drude's, unscreened. All electrons are taken to have one mean free path λ, which isn't calculated. Correlations that make electrons heavier are left out.", "These are the figures of the magnetic order that is given, and can change much with that order.", "The remaining notes are on the crystal's structure and ground state.", "r²SCAN puts the magnetic metals Cr, Fe and Co too low in energy beside many of their compounds, so one that has been made can seem unstable, most of all where that element is among its competing phases.", "r²SCAN can give a metal moments that are too large, or that the real one lacks, and can choose the wrong order."], "structure": {"cell": {"a": 2.726, "b": 27.305, "c": 2.74}, "sites": [["Fe", "4i", 0, 0.1409, 0], ["Pd", "2a", 0, 0, 0], ["Pd", "4j", 0, 0.4251, 0.5], ["Pt", "4j", 0, 0.2939, 0.5]], "relaxed_in": "r²SCAN", "starting_structure": "a calculated one from the Alexandria database"}, "values": {"plasma_frequency_eV": 6.06, "rms_fermi_velocity_1e5_m_per_s": 5.68, "resistivity_times_mean_free_path_1e-16_ohm_m2": 8.06, "lowest_plasma_frequency_eV": 2.01, "highest_plasma_frequency_eV": 7.36, "resistivity_times_mean_free_path_along_best_axis_1e-16_ohm_m2": 5.52, "resistivity_times_mean_free_path_along_worst_axis_1e-16_ohm_m2": 75.4}, "ground_state": {"method": "r²SCAN", "program": "dft", "energy_above_hull_meV_per_atom": 55, "magnetic_order": "antiferromagnetic"}, "notes_on_the_results": {"notes": ["The plasma frequency is 7.36 eV along c, 7.22 along a and 2.01 along b, with a root mean square of 6.06. On their own k-mesh, these sums have 0.63 states per eV and atom at the Fermi level.", "The resistivity times λ is 5.52 × 10⁻¹⁶ Ω m² along a, 5.62 along c and 75.4 along b, with a harmonic mean of 8.06."]}, "run_times": {"this_property": ["r²SCAN single point with band energies, 8 runs (14 atoms, 450 k-points, spin-polarised): from 39 s (bands at 110 k-points) to 76 s (bands at 280 k-points) on 16 vCPUs (AMD EPYC), summing to 6.5 min.", "BoltzTraP2, band interpolation and Boltzmann transport, 3 runs (14 atoms, 48 bands): from 16 s (110 irreducible k-points) to 30 s (560 irreducible k-points) on 4 vCPUs (Intel Xeon), summing to 69 s.", "Together these used 1.8 vCPU-hours."]}}